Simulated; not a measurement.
{"title": "A matched pair for the selective deposition of Mo: Mo(cht)(CO)₃, with AcOH as the inhibitor, on TiN(100) and on Al₂O₃", "precursor": "Mo(cht)(CO)₃ [tricarbonyl(cycloheptatriene)molybdenum]", "inhibitor": "AcOH [acetic acid]", "co-reactant": "H₂ [hydrogen]", "series": ["Selective deposition: each precursor, after AcOH [acetic acid], on two surfaces. The first is bare TiN(100), and the second is amorphous Al₂O₃ with 7.2 OH per nm²", "Selective deposition: Mo(cht)(CO)₃ [tricarbonyl(cycloheptatriene)molybdenum], after each inhibitor, on two surfaces. The first is bare TiN(100), and the second is amorphous Al₂O₃ with 7.2 OH per nm²"], "method": "Plane-wave PAW DFT, on periodic slabs. Learned potentials quenched any glass and proposed the poses and paths, and r²SCAN+rVV10 refined the lowest, so it gives the structures, bond lengths and charges. The other functionals' energies are single points on those structures, with hybrids only where the slab has a gap. A lower pose or path may exist, and only a few sorts of first reaction were searched. On a layer those were up to three sorts at what is left of the surface, and one attack on the inhibitor.", "known_errors": "Such calculations failed our test of whether they predict a measured selectivity. A kinetic rule, which we fixed beforehand, turned their energies into a call of growth on one surface, on the other, or with no selectivity. It was right for 22 of 50 published cases (44%), where always saying “no selectivity” is right for 25. Of the 25 selective cases it got 6 and had 3 backwards, and it called 9 of the other 25 selective. Where all the functionals agreed it was right for 19 of 38. On 24 further cases it got 11, as does that same guess. This tests the slabs, the energies and that rule together, and says nothing of any one energy's accuracy. The simpler comparisons of rates that are given here weren't tested themselves, and neither they nor the methods' agreement should be read as a forecast of whether or where a film grows. Each surface is one small, ideal patch, which is taken to stay as it is. A rate is that of the most reactive site that was found, however scarce, so a face with few such sites can seem as reactive as one with many. Steps, grain boundaries, dirt, later reactions, the precursor's decomposition in the gas and the growth of nuclei are left out, so a ratio of first steps' rates isn't a film's selectivity. This method's transition states missed our check against measurements: r²SCAN+rVV10 put 18 of 19, mostly of small molecules on silicon and metals, lower against the gas than experiments do, and was off by 0.38 eV on average (76% of their mean size, or 3.7 decades in a rate at 250 °C), and rev-vdW-DF2 by 0.30 eV (59%). A second check judged r²SCAN+rVV10's mean errors by pass marks that we fixed beforehand. Its measurements are mostly of small molecules, and its desorptions mostly of weakly bound ones, near 200 K. The 55 free-energy barriers to desorption from metals were 22% off, mostly too high, which passes, but is no better than guessing one value for all (rev-vdW-DF2 was 30% off, mostly too low, and misses). Without Au and Ag r²SCAN+rVV10's error is 32%, which would miss. The 31 on bare oxides and graphite were 18% off, which passes (rev-vdW-DF2 was 29% off, and misses). The 20 prefactors of desorption were 1.5 decades off, mostly too high, which only just passes, but is no better than guessing one value for all. The 16 free-energy barriers to a first reaction on metals were 26% off, mostly too low, which misses (rev-vdW-DF2 was 26% off, mostly too low, and misses). The 14 free-energy barriers to a layer's decomposition on metals were 51% off, mostly too high, which misses, and is no better than guessing one value for all (rev-vdW-DF2 was 50% off, and misses). The worst was four times too high, in a perfect layer that left its fragments no free site, and 3 more layers gave no value. The 10 chances that a precursor reacts at a collision were 4.2 decades off, too high in 8, which misses, and is no better than guessing one value for all (rev-vdW-DF2 was 4.0 decades off, too high in 8, and misses). About half of those references are our estimates from the dose that saturates a face, whereas the calculation is for its best site. The 12 chances that H₂ or CH₄ reacts at a collision with a metal were 1.6 decades off, too high in 12, which passes (rev-vdW-DF2 was 1.0 decades off, too high in 10, and passes). The 43 full layers' densities were 27% off, which misses. On metals the outcome was right for 42 of 43 molecules that react on heating, and 18 of 27 that leave whole, which misses. Another 5 of its slowest cases hadn't ended. No rate was checked for a precursor of Mo, Ru or Hf, on a native oxide, or for any precursor on a layer. The Al₂O₃ slab isn't in its lowest form. The values here count from the slab as it was prepared, unless they say otherwise.", "definitions": "Energies are electronic ones, in eV, with no zero-point term. A binding energy, a top and a reaction energy count from the surface and the molecule apart, and are negative where they lie lower. A reaction's top is its highest saddle, or what stands in for one, and its products may lie higher still. Its barrier is that top above the whole molecule's bound state, as it's given. No barrier was searched between that state and the gas or a path's start, so the desorption barrier is taken as the binding's size. A reaction's values are those of the site where its path was followed, and its product may lie lower at another. A table of the fastest reaction's rates takes each method's own fastest at each temperature. But on a layer each reaction's way in from the gas was followed too, and gives the top where it's the harder step. A layer's loss counts from the intact layer, with any co-reactant apart. It's that of one of the better-held molecules, so a weaker one may go sooner, and the last ones later. A method that has no value for it is given r²SCAN+rVV10's in the fates. Those and the uptakes are a freshly dosed layer's, before any co-reactant. A star marks what is bound to the surface, and ·H a molecule or ligand that has taken up a hydrogen.", "rates": {"about": "Rates are by transition-state theory, from each named method's energies on r²SCAN+rVV10's structures, with a value for each temperature. The spread is the range of the methods' logarithms. rev-vdW-DF2 and optB88-vdW are close kin, so their agreement shows little. Gases are ideal, with their translation, rigid rotation, symmetry number and spin. Calculated vibrations are r²SCAN+rVV10's harmonic ones, of the whole molecule and of the surface's light atoms that it engages. A small imaginary one counts as real, and any under 50 cm⁻¹ is raised to that. Estimated vibrations come from a rule of ours, which turns a gas's rigid motions into soft vibrations and is fitted to calculated ones, so their prefactors are only typical ones. On 919 calculated states, most of them outside that fit, it misses the free energy's thermal part by 12% on average (about 13-fold in a rate at 280 °C), and by far more with bulky ligands, so it's shifted to match a like calculated state where there is one. For a bulky precursor that is bonded or reacting on an insulator's layer, that shift instead comes from fits of ours to how tightly its structure is held, made on about 4,000 calculated states. With each face left out in turn, they miss those states' thermal part by 5% on average (about threefold in a rate at 250 °C). They're less sure in the most crowded states, and at a top that is no saddle. On a conductor's layer the same fits are used, and are less sure, since they were made on insulators. They're corrected there by half of their mean miss on the clean face, for that precursor or else for others. Every site is taken to cover 0.2 nm², to match the calculated one, to ignore its neighbours and to trap each molecule that strikes it while it's empty. Desorption follows from that by detailed balance. “At once” marks a constant over kT/h, about 10¹³ s⁻¹, where this theory fails and no spread is given. A reaction's rate is how fast an unreacted site is converted for good, if that were its only reaction. A product can fall back until its by-product leaves, or until a further step uses it up, which is assumed to take a second. Only the time that a site spends unreacted is counted, so a rate can exceed that step's. A layer's group that leaves as a molecule counts as lost only once it's in the gas. An H atom that splits off an arriving molecule on a metal is assumed not to return. The rate includes the wait for a molecule, so it can't exceed the collisions, and methods that all reach that limit may still differ on the barrier. Tunnelling, other conformers and a weakly bound molecule's free gliding are left out, so the spread isn't the whole error. These are single steps on an ideal face, and not rates of growth.", "celsius": [150, 250, 350], "pressures_Pa": {"precursor": 10, "inhibitor": 100, "co-reactant": 100}}, "surfaces": {"TiN(100)": {"is": "bare TiN(100)", "work_function_eV": {"r²SCAN+rVV10": 2.79}}, "Al₂O₃": {"is": "amorphous Al₂O₃ with 7.2 OH per nm²", "note": "This is one patch of 1.1 nm² of one glass, whose sites differ from each other and from other patches'.", "slab's_band_edges_from_the_vacuum_eV": {"r²SCAN+rVV10": {"highest_filled": -6.72, "lowest_empty": -2.14}, "HSE06-D3(BJ)": {"lowest_empty": -1.92}}}}, "precursor_on_the_clean_surfaces": {"TiN(100)": {"cell": "1.16 nm², 104 atoms before the gas, 3×3 k-points and 540 eV", "doubts": ["Some of these results are doubtful; see the notes after them."], "whole_molecule": {"held_by": "1 bond between its Mo and the face's N and 3 bonds between its C and the face's Ti", "shortest_distances_Å": {"its Mo to the face's N": 2.1, "its C to the face's Ti": 2.57}, "its_most_stretched_bond": "Mo–C, by 92%", "bader_charge_of_the_bound_molecule_e": -1.02, "binding_energy_eV": {"r²SCAN+rVV10": -2.32, "rev-vdW-DF2": -1.86, "optB88-vdW": -2.1, "spread": "0.46 eV (20%)"}, "vibrations": "calculated", "desorption": {"log10_prefactor_per_second_at_250_C": 19.4, "log10_rate_constant_per_second": {"r²SCAN+rVV10": [-7.8, -2.6, 0.9], "rev-vdW-DF2": [-2.3, 1.9, 4.7], "optB88-vdW": [-5.2, -0.4, 2.7], "spread": [4.5, 3.8]}}}, "fastest_reaction_by_r²SCAN+rVV10_at_250_C": {"equation": "Mo(cht)(CO)₃ → Mo(cht)(CO)₂* + CO*", "doubts": ["Its top is the highest structure on the lowest way through all that DFT's search calculated, and may be no true saddle.", "Some of these results are doubtful; see the notes after them."], "sort": "scission of its Mo–CO bond", "lengths_at_its_top_Å": {"Mo–C, parting": 2.22}, "bader_charge_of_the_gas's_atoms_at_its_end_e": -1.18, "reaction_energy_eV": {"r²SCAN+rVV10": -2.63, "rev-vdW-DF2": -2.12, "optB88-vdW": -2.36, "spread": "0.51 eV (19%)"}, "vibrations": "calculated", "log10_prefactor_per_second_at_250_C": 13.5, "notes_on_the_results": {"doubts": ["An approximate top stands in for its transition state, so its rate is rough. By r²SCAN+rVV10 at 250 °C its product mostly falls back, so its rate rests on the assumed further step, and would be higher if that is quicker.", "Its reaction energy is that of a lower form of the product, to which no way was calculated."]}}, "other_reactions": [{"equation": "Mo(cht)(CO)₃ → MoC₁₀H₈O₃*, with new covalent bonds", "r²SCAN+rVV10": {"reaction_energy_eV": -1.68}, "notes_on_the_results": {"doubts": ["At 250 °C its product mostly falls back."]}}, {"equation": "Mo(cht)(CO)₃ → C₁₀H₇MoO₃* + H*, by C–H scission, on the face's metal atoms", "r²SCAN+rVV10": {"reaction_energy_eV": -1.13}}, {"equation": "Mo(cht)(CO)₃ → C₁₀H₇MoO₃* + H*, by C–H scission, with the H going to the face's N", "doubts": ["Some of these results are doubtful; see the notes after them."], "r²SCAN+rVV10": {"reaction_energy_eV": -0.84}, "notes_on_the_results": {"doubts": ["At 250 °C its product mostly falls back.", "Its reaction energy is that of a lower form of the product, to which no way was calculated."]}}], "notes_on_the_results": {"doubts": ["The bound molecule has a bond far longer than in the gas (Mo–C, by 92%), so it's only loosely called whole. Its binding, and the barriers that count from it, are those of a molecule that has already opened or partly come apart."]}}, "Al₂O₃": {"doubts": ["The loss of its triene wasn't among the sorts that were searched, and might be faster than any that is given."], "whole_molecule": {"held_by": "1 bond between its O and the face's Al and 1 hydrogen bond between its O and the face's H", "shortest_distances_Å": {"its O to the face's Al": 2.11, "its O to the face's H": 1.9}, "bader_charge_of_the_bound_molecule_e": -0.02, "binding_energy_eV": {"r²SCAN+rVV10": -1.17, "rev-vdW-DF2": -1.0, "optB88-vdW": -1.27, "HSE06-D3(BJ)": -1.2, "ωB97M-V": -1.18, "spread": "0.27 eV (23%)"}, "vibrations": "calculated", "desorption": {"log10_prefactor_per_second_at_250_C": 18.9, "log10_rate_constant_per_second": {"r²SCAN+rVV10": [6.3, 8.7, 10.3], "rev-vdW-DF2": [8.4, 10.4, 11.8], "optB88-vdW": [5.1, 7.8, 9.6], "HSE06-D3(BJ)": [6.0, 8.4, 10.1], "ωB97M-V": [6.3, 8.7, 10.3], "spread": [3.3, 2.6, 2.2]}}}, "fastest_reaction_by_r²SCAN+rVV10_at_250_C": {"equation": "Mo(cht)(CO)₃ → Mo(cht)(CO)₂* + CO", "sort": "loss of its CO to the gas", "lengths_at_its_top_Å": {"Mo–C, parting": 2.7, "Mo–O, forming": 2.36}, "reaction_energy_with_the_by_product_in_the_gas_eV": {"r²SCAN+rVV10": -0.01, "rev-vdW-DF2": 0.2, "optB88-vdW": -0.04, "HSE06-D3(BJ)": -0.05, "ωB97M-V": -0.29, "spread": "0.49 eV"}, "desorption_barrier_of_the_by_product_eV": {"r²SCAN+rVV10": 0.29, "rev-vdW-DF2": 0.28, "optB88-vdW": 0.35, "HSE06-D3(BJ)": 0.32, "ωB97M-V": 0.28, "spread": "0.07 eV (24%)"}, "vibrations": "calculated", "log10_prefactor_per_second_at_250_C": 12.8}, "other_reactions": [{"equation": "O–H* + Mo(cht)(CO)₃ → O–Mo(CO)₃(cht·H)*", "doubts": ["Some of these results are doubtful; see the notes after them."], "r²SCAN+rVV10": {"reaction_energy_eV": -0.49}, "notes_on_the_results": {"doubts": ["At 250 °C its product mostly falls back.", "Its saddle is DFT's version of a proposed path's top, and wasn't joined to the reactants and the product, so a higher one may lie on the way.", "A neighbouring proton served, and at the path's end its group hasn't got the reacting group's own in return.", "Its reaction energy is that of a lower form of the product, to which no way was calculated."]}}]}}, "inhibitor_on_the_clean_surfaces": {"TiN(100)": {"cell": "1.16 nm², 104 atoms before the gas, 3×3 k-points and 540 eV", "doubts": ["Some of these results are doubtful; see the notes after them."], "whole_molecule": {"held_by": "1 bond between its O and the face's Ti and 1 hydrogen bond between its H and the face's N", "shortest_distances_Å": {"its O to the face's Ti": 2.17, "its H to the face's N": 1.56}, "its_most_stretched_bond": "O–H, by 9%", "bader_charge_of_the_bound_molecule_e": -0.11, "binding_energy_eV": {"r²SCAN+rVV10": -1.21, "rev-vdW-DF2": -1.04, "optB88-vdW": -1.12, "spread": "0.17 eV (14%)"}, "vibrations": "calculated", "desorption": {"log10_prefactor_per_second_at_250_C": 17.2, "log10_rate_constant_per_second": {"r²SCAN+rVV10": [3.3, 5.9, 7.7], "rev-vdW-DF2": [5.2, 7.5, 9.1], "optB88-vdW": [4.4, 6.8, 8.5], "spread": [1.9, 1.6, 1.4]}}}, "fastest_reaction_by_r²SCAN+rVV10_at_250_C": {"equation": "AcOH → OAc* + H*, by O–H scission, with the H going to the face's N", "sort": "scission of its O–H bond at the face's N", "lengths_at_its_top_Å": {"O–H, parting": 1.17, "H–N, forming": 1.35}, "bader_charge_of_the_gas's_atoms_at_its_end_e": -0.4, "reaction_energy_eV": {"r²SCAN+rVV10": -1.87, "rev-vdW-DF2": -1.57, "optB88-vdW": -1.7, "spread": "0.30 eV (16%)"}, "vibrations": "calculated"}, "notes_on_the_results": {"doubts": ["The program warned of the electronic state or energy of the bound molecule (density in vacuum)."]}}, "Al₂O₃": {"doubts": ["Some of these results are doubtful; see the notes after them."], "whole_molecule": {"held_by": "1 bond between its O and the face's Al and 1 hydrogen bond between its H and the face's O", "shortest_distances_Å": {"its O to the face's Al": 1.88, "its H to the face's O": 1.4}, "its_most_stretched_bond": "O–H, by 12%", "bader_charge_of_the_bound_molecule_e": -0.08, "binding_energy_eV": {"r²SCAN+rVV10": -1.5, "rev-vdW-DF2": -1.32, "optB88-vdW": -1.42, "HSE06-D3(BJ)": -1.42, "ωB97M-V": -1.42, "spread": "0.18 eV (12%)"}, "vibrations": "calculated", "desorption": {"log10_prefactor_per_second_at_250_C": 18.4, "log10_rate_constant_per_second": {"r²SCAN+rVV10": [1.2, 4.5, 6.7], "rev-vdW-DF2": [3.3, 6.2, 8.1], "optB88-vdW": [2.2, 7.4], "HSE06-D3(BJ)": [2.2, 7.4], "ωB97M-V": [2.2, 7.4]}}}, "fastest_reaction_by_r²SCAN+rVV10_at_250_C": {"equation": "OH* + AcOH → OAc* + H₂O", "sort": "condensation of its O–H with the face's O–H group", "lengths_at_its_top_Å": {"O–H, parting": 1.03, "H–O, forming": 1.53, "Al–O, forming": 2.64}, "reaction_energy_with_the_by_product_in_the_gas_eV": {"r²SCAN+rVV10": -0.63, "rev-vdW-DF2": -0.54, "optB88-vdW": -0.62, "HSE06-D3(BJ)": -0.71, "ωB97M-V": -0.67, "spread": "0.17 eV (27%)"}, "the_same_with_the_product_settled_to_a_lower_form_which_the_rates_do_not_use_eV": {"r²SCAN+rVV10": -0.81, "rev-vdW-DF2": -0.67, "optB88-vdW": -0.75, "HSE06-D3(BJ)": -0.77, "ωB97M-V": -0.9, "spread": "0.23 eV (28%)"}, "desorption_barrier_of_the_by_product_eV": {"r²SCAN+rVV10": 0.39, "rev-vdW-DF2": 0.35, "optB88-vdW": 0.35, "HSE06-D3(BJ)": 0.23, "ωB97M-V": 0.24, "spread": "0.16 eV (41%)"}, "vibrations": "calculated and estimated", "log10_prefactor_per_second_at_250_C": 13.4}, "other_reactions": [{"equation": "AcOH → OAc* + H*, by O–H scission", "doubts": ["Some of these results are doubtful; see the notes after them."], "r²SCAN+rVV10": {"reaction_energy_eV": -1.46}, "notes_on_the_results": {"doubts": ["At 250 °C its product mostly falls back.", "Its top is a saddle that a separate search of ours found, and wasn't converged again here.", "Its reaction energy is that of a lower form of the product, to which no way was calculated."]}}], "notes_on_the_results": {"doubts": ["One of the face's protons moved to, or well towards, another atom under the bound molecule. The binding includes that, and no barrier to it was searched for."]}}}, "inhibitor_layers": {"TiN(100)": {"form": "a layer of C₂H₃O₂ from AcOH, held by O–Ti bonds (AcOH → C₂H₃O₂* + ½ H₂)", "molecules_in_the_cell": 10, "molecules_per_nm2": 5.6, "height_Å": 4.5, "bonds_to_the_face": {"O–Ti": {"for_each_molecule": 2.0, "mean_Å": 2.05}}, "share_of_the_face_hidden_from_above": 0.87, "widest_opening_from_above_Å": 1.7, "widest_opening_with_one_missing_Å": 4.1, "energy_of_adding_the_first_eV": {"r²SCAN+rVV10": -2.52, "rev-vdW-DF2": -2.22, "optB88-vdW": -2.38, "spread": "0.30 eV (12%)"}, "loss_by_heat": {"equation": "C₂H₃O₂* → C₂H₃O* + O*", "doubts": ["An acid's layer on a metal may also decompose by C–H scission, which wasn't searched, and so may go far sooner than this.", "Some of these results are doubtful; see the notes after them."], "reaction_energy_eV": {"r²SCAN+rVV10": 1.97, "rev-vdW-DF2": 2.08, "optB88-vdW": 1.93, "spread": "0.15 eV (8%)"}, "vibrations": "calculated and estimated", "notes_on_the_results": {"doubts": ["By r²SCAN+rVV10 at 250 °C its product mostly falls back, so its rate of crossing is an upper limit on its decomposing by this path.", "In C₂H₃O₂* → C₂H₃O* + O* nothing was followed to the gas. Its products lie where the path ended, which may be far above their lowest places. So the molecule may decompose nearly as fast as it crosses that top."]}}, "loss_by_H₂": {"equation": "C₂H₃O₂* + H₂ → AcOH + H*", "doubts": ["Some of these results are doubtful; see the notes after them."], "note": "In r²SCAN+rVV10 its top is crossed far faster than this, and the rate is set by the escape of what leaves.", "reaction_energy_with_the_by_product_adsorbed_eV": {"r²SCAN+rVV10": 1.04, "rev-vdW-DF2": 1.06, "optB88-vdW": 1.09, "spread": "0.05 eV (5%)"}, "reaction_energy_with_the_by_product_in_the_gas_eV": {"r²SCAN+rVV10": 2.88, "rev-vdW-DF2": 2.73, "optB88-vdW": 2.93, "spread": "0.20 eV (7%)"}, "vibrations": "calculated", "log10_rate_per_molecule_per_second": {"r²SCAN+rVV10": [-26.1, -19.5, -15.0], "rev-vdW-DF2": [-24.4, -18.1, -13.8], "optB88-vdW": [-26.7, -20.0, -15.4], "spread": [2.3, 1.9, 1.6]}, "notes_on_the_results": {"doubts": ["Another proposed path, which might be lower, came to nothing in DFT.", "Its saddle is very loose, or another motion's."]}}}, "Al₂O₃": {"form": "a layer of C₂H₃O₂ from AcOH, held by O–Al bonds, in place of some of the face's OH (AcOH + OH* → C₂H₃O₂* + H₂O)", "height_Å": 2.7, "bonds_to_the_face": {"O–Al": {"for_each_molecule": 1.7, "mean_Å": 1.9}}, "hydrogen_bonds": {"the face's O–H to its O": {"for_each_molecule": 0.3, "mean_Å": 1.66}}, "share_of_the_face_hidden_from_above": 0.86, "widest_opening_from_above_Å": 1.9, "widest_opening_with_one_missing_Å": 3.0, "face's_protons_left_in_the_cell": {"O–H": 2}, "energy_of_adding_the_first_eV": {"r²SCAN+rVV10": -0.81, "rev-vdW-DF2": -0.65, "optB88-vdW": -0.74, "HSE06-D3(BJ)": -0.77, "ωB97M-V": -0.88, "spread": "0.23 eV (28%)"}, "loss_by_heat": {"equation": "C₂H₃O₂* + H* → AcOH", "doubts": ["Some of these results are doubtful; see the notes after them."], "reaction_energy_with_the_by_product_in_the_gas_eV": {"r²SCAN+rVV10": 1.82, "rev-vdW-DF2": 1.57, "optB88-vdW": 1.78, "HSE06-D3(BJ)": 1.63, "ωB97M-V": 1.86, "spread": "0.29 eV (16%)"}, "vibrations": "calculated and estimated", "notes_on_the_results": {"doubts": ["Its top has no imaginary vibration among the atoms that were moved, so it's very flat, or needs more of the face to move.", "Bonds other than its own changed too, and the energies include that.", "The step C₂H₃O₂* + H* → AcOH uses up a cell's 2 remaining acidic H, so by itself it can take at most 2 of its 6 molecules, and only thins the layer.", "The layer is crowded, in that its weakest molecule gains 1.1 eV less than a lone one in r²SCAN+rVV10. Any one molecule's loss can relieve that, so a fast loss may only thin the layer."]}}, "loss_by_H₂": {"equation": "C₂H₃O₂* + H₂ → AcOH + H*", "doubts": ["Some of these results are doubtful; see the notes after them."], "reaction_energy_with_the_by_product_in_the_gas_eV": {"r²SCAN+rVV10": 1.91, "rev-vdW-DF2": 1.73, "optB88-vdW": 1.91, "HSE06-D3(BJ)": 1.75, "ωB97M-V": 1.89, "spread": "0.18 eV (9%)"}, "vibrations": "calculated", "log10_rate_per_molecule_per_second": {"r²SCAN+rVV10": [-15.1, -10.7, -7.9], "rev-vdW-DF2": [-13.1, -9.7], "optB88-vdW": [-15.1, -10.7, -8.0], "HSE06-D3(BJ)": [-13.2, -9.6, -7.5], "ωB97M-V": [-15.0, -11.1, -8.8]}, "notes_on_the_results": {"doubts": ["The layer is crowded, in that its weakest molecule gains 1.1 eV less than a lone one in r²SCAN+rVV10. Any one molecule's loss can relieve that, so a fast loss may only thin the layer."]}}, "notes_on_the_results": {"doubts": ["At 200 °C, with the inhibitor at 100 Pa and what it gives off at 0.1 Pa, this layer's free energy is up to 0.5 eV a cell above that of a layer of 4 molecules, by r²SCAN+rVV10 and a lone molecule's thermal terms. So it would fill only with more of the inhibitor, or less of that gas."]}}}, "precursor_on_a_full_layer": {"TiN(100)": {"not_searched": ["The clean face's reaction Mo(cht)(CO)₃ → C₁₀H₇MoO₃* + H*, by C–H scission, with the H going to the face's N wasn't searched here.", "The clean face's reaction Mo(cht)(CO)₃ → MoC₁₀H₈O₃*, with new covalent bonds wasn't searched here.", "The products of scission of its Mo–CO bond didn't keep their bonds as DFT relaxed them."], "whole_molecule": {"held_by": "no bond or hydrogen bond, going by distances", "shortest_distances_Å": {"its Mo to an inhibitor's H": 3.2}, "height_of_its_Mo_above_the_undisturbed_layer's_highest_heavy_atom_Å": 3.0, "bader_charge_of_the_bound_molecule_e": 0.0, "binding_energy_eV": {"r²SCAN+rVV10": -0.64, "rev-vdW-DF2": -0.49, "optB88-vdW": -0.75, "spread": "0.26 eV (41%)"}, "vibrations": "estimated", "desorption": {"log10_prefactor_per_second_at_250_C": 17.9, "log10_rate_constant_per_second": {"r²SCAN+rVV10": [11.6, 12.8, "at once"], "rev-vdW-DF2": ["at once", "at once", "at once"], "optB88-vdW": [10.4, 11.9, 12.8]}}}}, "Al₂O₃": {"not_searched": ["The clean face's reaction O–H* + Mo(cht)(CO)₃ → O–Mo(CO)₃(cht·H)* wasn't searched here."], "whole_molecule": {"held_by": "no bond or hydrogen bond, going by distances", "shortest_distances_Å": {"its H to an inhibitor's O": 2.38}, "height_of_its_Mo_above_the_undisturbed_layer's_highest_heavy_atom_Å": 2.5, "bader_charge_of_the_bound_molecule_e": -0.01, "binding_energy_eV": {"r²SCAN+rVV10": -0.74, "rev-vdW-DF2": -0.59, "optB88-vdW": -0.88, "HSE06-D3(BJ)": -0.72, "ωB97M-V": -0.8, "spread": "0.29 eV (39%)"}, "vibrations": "estimated", "desorption": {"log10_prefactor_per_second_at_250_C": 17.9, "log10_rate_constant_per_second": {"r²SCAN+rVV10": [10.5, 11.9, 12.9], "rev-vdW-DF2": [12.3, "at once", "at once"], "optB88-vdW": [8.7, 10.5, 11.7], "HSE06-D3(BJ)": [10.7, 12.1, 13.0], "ωB97M-V": [9.7, 11.3, 12.4], "spread": [3.6, null, null]}}}, "fastest_reaction_by_r²SCAN+rVV10_at_250_C": {"equation": "[C₂H₃O₂]* + Mo(cht)(CO)₃ → [C₂H₃O₂]Mo(cht)(CO)₂* + CO, where the inhibitor's group is in square brackets", "doubts": ["Some of these results are doubtful; see the notes after them."], "sort": "an attack at a lone pair of the inhibitor's O", "lengths_at_its_top_Å": {"Mo–C, parting": 2.56, "Mo–O, forming": 2.34}, "reaction_energy_with_the_by_product_in_the_gas_eV": {"r²SCAN+rVV10": 0.83, "rev-vdW-DF2": 0.88, "optB88-vdW": 0.65, "HSE06-D3(BJ)": 0.78, "ωB97M-V": 0.55, "spread": "0.33 eV (40%)"}, "desorption_barrier_of_the_by_product_eV": {"r²SCAN+rVV10": 0.25, "rev-vdW-DF2": 0.23, "optB88-vdW": 0.32, "HSE06-D3(BJ)": 0.25, "ωB97M-V": 0.26, "spread": "0.09 eV (36%)"}, "vibrations": "calculated and estimated", "log10_prefactor_per_second_at_250_C": 13.4, "notes_on_the_results": {"doubts": ["Its saddle wasn't followed down to the reactants and the products.", "The search met a form of the layer that lies 0.28 eV below the one that it was given, and its energies count from that."]}}, "notes_on_the_results": {"doubts": ["The search met a form of the layer that lies 0.28 eV below the one that it was given, and its energies count from that."]}}}, "precursor_on_a_layer_with_one_molecule_missing": {"Al₂O₃": {"not_searched": ["The clean face's reaction O–H* + Mo(cht)(CO)₃ → O–Mo(CO)₃(cht·H)* wasn't searched here."], "whole_molecule": {"held_by": "no bond or hydrogen bond, going by distances", "shortest_distances_Å": {"its H to an inhibitor's O": 2.25}, "height_of_its_Mo_above_the_undisturbed_layer's_highest_heavy_atom_Å": 0.7, "bader_charge_of_the_bound_molecule_e": 0.01, "binding_energy_eV": {"r²SCAN+rVV10": -0.87, "rev-vdW-DF2": -0.73, "optB88-vdW": -1.06, "HSE06-D3(BJ)": -0.92, "ωB97M-V": -0.97, "spread": "0.33 eV (38%)"}, "vibrations": "estimated", "desorption": {"log10_prefactor_per_second_at_250_C": 17.9, "log10_rate_constant_per_second": {"r²SCAN+rVV10": [8.9, 10.6, 11.8], "rev-vdW-DF2": [10.5, 12.0, 12.9], "optB88-vdW": [6.6, 8.8, 10.2], "HSE06-D3(BJ)": [8.4, 10.2, 11.4], "ωB97M-V": [7.7, 9.6, 11.0], "spread": [3.9, 3.2, 2.7]}}}, "other_reactions": [{"equation": "Mo(cht)(CO)₃ → Mo(cht)(CO)₂* + CO", "doubts": ["Some of these results are doubtful; see the notes after them."], "r²SCAN+rVV10": {"reaction_energy_with_the_by_product_in_the_gas_eV": 1.63}, "notes_on_the_results": {"doubts": ["The search met a form of the layer that lies 0.39 eV below the one that it was given, and its energies count from that.", "Other bonds changed too, or an inhibitor was pushed up, and the energies include that."]}}], "notes_on_the_results": {"doubts": ["The search met a form of the layer that lies 0.39 eV below the one that it was given, and its energies count from that."]}}}, "run_times": {"about": "Measured hours of all the calculations that this pair draws on, most of which other records share. A card is a GPU.", "programs": ["dft", "dft", "PET-MAD-S 1.6.0", "dft-python", "simple-dftd3 1.7"], "r²SCAN+rVV10": {"core_hours": 2430.89, "card_hours": 2.46}, "rev-vdW-DF2": {"core_hours": 230.64}, "optB88-vdW": {"core_hours": 309.24}, "HSE06-D3(BJ)": {"core_hours": 24.92, "card_hours": 0.18}, "ωB97M-V": {"core_hours": 106.06, "card_hours": 0.33}, "searches, and other runs": {"core_hours": 1216.3, "card_hours": 0.39}}}